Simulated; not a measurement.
{"formula": "MgAs2Se4", "space_group": "R-3m", "property": "orbital make-up of the electronic states", "method": {"name": "r²SCAN+rVV10, with Löwdin's projections of the states", "program": "our DFT code", "known_error": "In our tests on 61 crystals, our DFT code and VASP agreed within 0.05 eV on a centre and 1 point on a share nine times in ten, but another choice of orbitals often changes a share by 10 to 60% of itself, and typically moves a centre by 0.1 eV, or by 0.3 for an early metal's d and 0.7 for a metal's p."}, "notes": ["Our DFT code projects the states on free atoms' orbitals, made orthogonal by Löwdin's method, and our own script averages over energy, so counts and shares are approximate.", "A shell's centre is the mean energy of the middle 80% of its filled states, over all its element's atoms, and its marks are the means around their 10% and 90% points. Its count includes its share of the bonds, so a formally empty shell has one too.", "Energies are from the valence-band top, and states are counted down to −17 eV. A shell may have gaps between its marks, so its centre is a mean and needn't be a level. Weight in a distant band can pull a mark far out, and the centre too.", "The shares of the highest filled and the lowest empty state are means over any states that are degenerate with them. Those within 0.3 eV can differ, since a flatter band nearby can outweigh that state.", "The rest of the states lies in shells that aren't named, such as most elements' outer s, or in no orbital, as between the atoms. Most metals' empty p shells aren't projected on, so their neighbours' counts and shares take in part of that weight.", "These states are calculated without spin–orbit coupling, which would split Se 4p."], "caution": "The crystal's structure or ground state is in some doubt; see the notes after the results.", "values": {"filled_shells": {"As 4s": {"electrons_per_atom": 2.0, "centre_eV": -10.24, "lower_mark_eV": -14.6, "upper_mark_eV": -1.6}, "As 4p": {"electrons_per_atom": 2.7, "centre_eV": null, "lower_mark_eV": null, "upper_mark_eV": -2.3}, "Se 4p": {"electrons_per_atom": 4.6, "centre_eV": -2.79, "lower_mark_eV": -5.9, "upper_mark_eV": -0.8}}, "shares_within_0.3_eV_of_the_valence_band_top_percent": {"Se 4p": 80, "As 4s": 15, "As 4p": 2, "the rest": 3}, "shares_within_0.3_eV_of_the_conduction_band_bottom_percent": {"As 4p": 60, "Se 4p": 15, "the rest": 24}, "shares_of_the_highest_filled_state_percent": {"Se 4p": 79, "As 4s": 17, "the rest": 3}, "shares_of_the_lowest_empty_state_percent": {"As 4p": 65, "Se 4p": 4, "the rest": 30}}, "structure": {"cell": {"a": 3.814, "c": 37.584}, "sites": [["Mg", "3a", 0, 0, 0], ["As", "6c", 0, 0, 0.4227], ["Se", "6c", 0, 0, 0.1267], ["Se", "6c", 0, 0, 0.2917]], "relaxed_in": "r²SCAN+rVV10", "starting_structure": "a calculated one from the Alexandria database"}, "ground_state": {"method": "r²SCAN+rVV10", "program": "our DFT code", "energy_above_hull_meV_per_atom": 52, "magnetic_order": "none"}, "repeats": [{"of": "the analysis of the shells", "report": ["Where the record gives no value, any figure that this repeat has for it isn't a value either.", "Our own script projected VASP's r²SCAN+rVV10 states of our DFT code's structure on free atoms' orbitals, made orthogonal by Löwdin's method, so counts and shares are approximate.", "Filled states per atom, of the shells that this analysis covers, with their centre, and in brackets their mean energies around the 10% and the 90% mark: As 4s, 2.0 electrons at −10.29 eV (−14.57 to −1.76); As 4p, 2.7 electrons at −4.60 eV (−11.07 to −2.31); Se 4p, 4.6 electrons at −2.78 eV (−5.89 to −0.83).", "Energies are from the valence-band top, and states are counted down to −17 eV. A shell may have gaps between its marks, and a little weight in a distant band can pull either one far out."]}, {"of": "the analysis of the band edges", "report": ["Where the record gives no value, any figure that this repeat has for it isn't a value either.", "Our own script projected VASP's r²SCAN+rVV10 states of our DFT code's structure on free atoms' orbitals, made orthogonal by Löwdin's method, so counts and shares are approximate.", "States within 0.3 eV of the valence-band top: 80% Se 4p, 15% As 4s, 2% As 4p and 3% in other orbitals. The highest filled state itself is 80% Se 4p, 17% As 4s and 3% in other orbitals.", "States within 0.3 eV of the conduction-band bottom: 60% As 4p, 15% Se 4p and 24% in other orbitals. The lowest empty state itself is 66% As 4p, 4% Se 4p and 30% in other orbitals.", "The analysis covers only As 4s, As 4p and Se 4p, so any other shell, such as the s of Mg, counts among the other orbitals, however large its part."]}], "notes_on_the_results": {"notes": ["Part of As 4p lies far down, among the s bands, which pull its lower mark down to −11.2 eV, and can pull its centre too, which comes out at −4.62 eV, so neither is given as a value.", "The remaining notes are on the crystal's structure and ground state.", "At its size, the gap in r²SCAN+rVV10 is typically 20 to 40% too narrow, by our tests, and can be under half the real one."]}, "run_times": {"this_property": ["Our DFT code, r²SCAN+rVV10 single point with density of states (7 atoms, 9×9×9 k-mesh, 17×17×17 k-mesh for the density of states): 27 s on 16 vCPUs (AMD EPYC)."]}}